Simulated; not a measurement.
{"formula": "CsCeF6", "space_group": "P4_2/m", "property": "refractive index and optical absorption", "method": {"name": "r²SCAN by independent particles, moved to HSE06's gap, without excitons, local fields, phonons or spin–orbit coupling", "program": "dft", "known_error": "We have no test on magnets, and in our tests on 54 other crystals with direct gaps over 1.2 eV, it missed the refractive index measured below the gap by 3% on average."}, "notes": ["The onsets share the error of HSE06's gap. We have no test on such magnets, and in our tests on 44 magnetic insulators of 3d metals HSE06 missed the measured gap by 0.7 eV on average.", "The remaining notes are on the crystal's structure and ground state.", "Where the moments lie on non-metals, the gap in r²SCAN can be far narrower than a hybrid functional's.", "r²SCAN can choose the wrong magnetic order, or give one to a crystal that really has none."], "caution": "Some of these results are doubtful; see the notes after them.", "structure": {"cell": {"a": 6.019, "c": 9.255}, "sites": [["Cs", "2a", 0, 0, 0], ["Ce", "2f", 0.5, 0.5, 0.25], ["F", "4j", 0.3673, 0.4077, 0], ["F", "8k", 0.2221, 0.2939, 0.2823]], "relaxed_in": "r²SCAN", "starting_structure": "a calculated one from the Alexandria database"}, "values": {"refractive_index_at_long_wavelengths": 1.54, "electronic_permittivity": 2.39, "refractive_index_at_589_nm": 1.59, "refractive_index_at_589_nm_by_polarisation": {"across c": 1.62, "along c": 1.5}, "birefringence_at_long_wavelengths": 0.127, "birefringence_at_589_nm": 0.12, "abbe_number": null, "onset_of_direct_absorption_at_1_per_μm_eV": 2.69, "onset_above_band_gap_eV": 0.05, "onset_of_direct_absorption_at_10_per_μm_eV": 3.41, "direct_absorption_at_589_nm_per_μm": 0, "efficiency_of_an_ideal_solar_cell_0.5_μm_thick_by_direct_absorption_percent": 7.0}, "ground_state": {"method": "r²SCAN", "program": "dft", "energy_above_hull_meV_per_atom": 101, "magnetic_order": "ferromagnetic", "kind_of_order_is_decided_in_this_method": false}, "notes_on_the_results": {"notes": ["Every transition is moved up by 1.67 eV, which makes the least direct gap 2.64 eV, as in HSE06. That is also its band gap.", "The transition across r²SCAN's least direct gap, at X, is forbidden or nearly so: its Kane energy 2|p|²/m is under 0.01 eV. The first transition at that point whose mean Kane energy is 1 eV or more lies 2.70 eV higher.", "Some polarisation reaches 1 per μm at 2.64 eV, and at 3.34 eV all of them do, a spread of 0.70 eV. By axis, it is first reached at 3.34 eV across c and 2.64 eV along c. In between, the strongest absorption falls back to 0.09 per μm, at 3.31 eV.", "Up to 10 eV, the mean ε₂, smoothed by 0.1 eV, has 6 peaks, of which the lowest in energy and the most prominent are 0.27 at 2.8 eV, 2.2 at 5.9 eV, 2.3 at 7.1 eV and 1.2 at 7.8 eV.", "The mean index rises by 0.0559 from 656 to 486 nm, for an Abbe number of 10.5, which doesn't count, since the crystal absorbs at or near those wavelengths.", "Sunlight (AM1.5G) offers 4.7 mA/cm² above the band gap of 2.64 eV, of which a film 500 nm thick on a mirror, with no reflection at its front, absorbs 3.3. With only the radiative loss of a perfect absorber with that gap, a film's efficiency would be 7.0%. That is as uncertain as the absorption near the edge.", "The shift exceeds the gap that it corrects, so the strength of the absorption near the edge is uncertain. Where that absorption is strong, the index is uncertain too, even at long wavelengths. In a magnet one shift for all transitions is crude, and those within an ion's own shell, which colour many such crystals, are missing. r²SCAN misplaces the f levels of Ce, so the transitions from or to them are unreliable.", "The remaining notes are on the crystal's structure and ground state.", "The magnetic order is undecided, since the lowest states are too close to rank with confidence."]}, "run_times": {"this_property": ["HSE06 single point with band energies (16 atoms, 32 k-points, bands at 1 k-point, spin-polarised): 2.4 min on 16 vCPUs (Intel Xeon).", "r²SCAN single point with independent-particle optics, 2 runs (16 atoms, 108 k-points, spin-polarised): 44 s (1 k-point for the optics, 47 empty bands) and 5.9 min (88 empty bands, k·p interpolation between the k-points) on 16 vCPUs (Intel Xeon).", "Together these used 2.4 vCPU-hours."]}}